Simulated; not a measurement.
{"material": "amorphous SiO₂/largely crystalline HfO₂ with an oxide layer of 75% Ba and 25% Yb", "family": "dipole layers between amorphous silica and largely crystalline hafnia", "design": {"dopant": "Yb", "codopant": "Ba", "share": 75}, "added_cations_1e14_per_cm2": {"Ba": 5.44, "Yb": 1.81}, "method": "Learned potentials made this structure. NEP89 quenched the two films, and PET-MAD relaxed them, and then, with every mass set to 25 u, melted the middle of the stack at 5000 K, held it at 3200 K for 4.5 ps, cooled it to 1400 K in 9 ps and then to 100 K, and relaxed it. r²SCAN in VASP at 420 eV (PAW, Γ point, dipole correction) then relaxed it for up to 12 steps, towards 0.12 eV/Å. Atoms tagged 0 stayed where the potentials put them, and those tagged 2 moved as one body. A threshold shift is the vacuum step of a blank, which is the same stack with a layer of HfO₂, less this stack's. The learned potential is poor for open 4f shells, so it melted Lu in place of Yb, and only the DFT relaxation tells the two apart. There Yb is trivalent, with its 4f electrons held in the core, so their levels are left out of the gap. Our DFT code has no PAW file of Eu, Gd or Yb with 4f in the core, so VASP calculated these cells. The undoped ones are our DFT code's.", "check_against_measurements": "This method missed its check: for six elements, differences between mean shifts were 0.32 V off, where 0.25 was allowed and predicting no change gives 0.44. That supports a large change's direction, and not its size. The other quantities are unchecked. No measured shift was compared for Ba. No measured shift was compared for Yb.", "limits": "There is no silicon channel, gate metal or fixed charge, and the layer was put at the interface by hand. The potentials have no explicit long-range electrostatics. PET-MAD's energies favour large dipoles more than r²SCAN's do, so it probably exaggerates differences between layers. The slab's free faces can set its gap. The melt's height is fixed by an assumed volume for each oxide, which the added thickness mostly repeats.", "note": "This is one small glass. Its step scatters from glass to glass by 0.6 to 1.2 V, depending on the layer, so only the mean of many is a prediction. A state's shares are of its weight inside VASP's PAW spheres, and another division would give other shares.", "zero_of_the_shifts": "The blank only adds HfO₂ to HfO₂, which should shift nothing, yet its vacuum step lies 0.26 ± 0.05 V from that of the stack with no layer, for an unknown cause. So the zero of these shifts is unsure by about that much, and those from the blank were mostly more negative than the measured ones.", "threshold_shift_of_all_cells_V": {"mean": -1.179, "standard_error": 0.086, "cells": 127, "mean_from_the_stack_with_no_layer": -0.911}, "r2SCAN": {"vacuum_step_hafnia_less_silica_eV": -0.453, "slab_gap_eV": 4.171, "highest_filled_state_shares": {"O": 0.94, "Si": 0.0, "Hf": 0.06, "Ba": 0.0, "Yb": 0.0}, "lowest_empty_state_shares": {"O": 0.4, "Si": 0.1, "Hf": 0.27, "Ba": 0.09, "Yb": 0.13}, "threshold_shift_V": -1.155, "largest_force_left_eV_per_angstrom": 0.157, "dopants": {"Ba": {"effective_coordination_number": 5.25, "oxygen_bond_angstrom": 2.704, "share_of_its_oxygens_on_Si": 0.36, "share_of_its_oxygens_on_Hf": 0.72}, "Yb": {"effective_coordination_number": 5.65, "oxygen_bond_angstrom": 2.23, "share_of_its_oxygens_on_Si": 0.17, "share_of_its_oxygens_on_Hf": 0.92}}, "Si_O_Si_bridges": 44, "oxygens_on_one_Si": 8, "O_O_bonds": 0}, "structure_from_the_learned_potentials": {"cell_angstrom": [10.5, 10.5, 29.0], "elements": "O O O Si O Si O Si O O O Si Si O Si O Si O O Si O O O Si Si O O O Si Si O Si O Si O Si O Si O Si O O Si O Si O O O O Si O O O O O O O O O O Si O Si O Si O O O O O Si O Hf Hf O Hf O O O O O O Hf O Hf Hf O Hf O Hf O O O O O Hf Hf Hf O O Hf O Hf O O O O Hf Hf O O O Hf O O O Hf O O Hf O O O Hf O O O O O O Hf O Hf O O O Hf O O Hf O O Hf O O O Ba Ba Yb O Yb Ba Ba O O O O Ba O O Ba", "tags": "11101001101000111110100100000011100101010110010010110101001111001000111022211212212212111122111211121212112121212212112221222121211121221212122111111111111111111", "positions_angstrom": [[2.676, 5.862, 9.771], [4.469, 1.353, 11.57], [5.038, 10.483, 9.542], [3.048, 6.274, 8.233], [2.152, 7.402, 11.879], [3.704, 4.766, 5.767], [3.866, 1.414, 7.278], [3.894, 0.133, 10.617], [1.435, 9.797, 12.513], [5.513, 8.206, 5.153], [6.958, 5.736, 11.522], [8.765, 9.824, 6.086], [5.03, 0.634, 8.095], [2.208, 0.648, 5.329], [0.02, 9.489, 11.575], [7.257, 9.294, 14.737], [5.606, 7.04, 8.746], [6.609, 8.039, 12.64], [8.346, 1.336, 9.617], [8.962, 6.721, 6.277], [2.698, 4.928, 12.337], [8.94, 5.704, 7.556], [10.147, 10.12, 5.241], [3.028, 6.105, 11.337], [7.987, 1.631, 8.072], [7.657, 6.452, 5.306], [0.04, 3.918, 8.714], [5.44, 9.821, 7.203], [5.764, 9.775, 5.596], [8.961, 4.293, 8.353], [3.862, 9.369, 11.597], [6.104, 7.139, 11.431], [0.436, 1.381, 8.912], [3.611, 1.467, 5.678], [2.461, 5.691, 5.164], [2.729, 8.76, 12.582], [8.666, 0.412, 7.275], [8.756, 1.525, 11.144], [1.766, 6.825, 7.411], [1.129, 10.421, 8.907], [6.324, 6.992, 7.35], [5.647, 5.481, 9.269], [5.812, 2.284, 11.988], [6.371, 1.542, 8.145], [6.106, 6.777, 5.745], [9.592, 0.314, 11.818], [8.414, 3.063, 7.423], [5.112, 5.533, 5.342], [2.566, 0.187, 9.686], [1.471, 6.856, 5.802], [6.281, 7.853, 9.982], [0.386, 9.417, 9.971], [4.819, 0.511, 5.001], [4.57, 6.631, 11.618], [8.879, 8.308, 6.682], [5.849, 3.397, 10.792], [3.632, 4.993, 7.388], [3.628, 3.132, 5.355], [9.853, 8.226, 12.229], [9.852, 2.756, 11.075], [7.312, 7.798, 14.116], [6.153, 4.391, 16.284], [1.202, 9.896, 5.748], [1.726, 8.403, 5.268], [6.614, 4.697, 10.292], [1.096, 9.805, 7.352], [4.09, 7.516, 8.431], [7.354, 10.024, 5.269], [5.493, 2.86, 13.42], [1.887, 2.94, 10.538], [0.527, 2.769, 9.804], [10.402, 6.494, 5.535], [3.854, 9.461, 23.565], [9.111, 9.456, 23.577], [5.001, 0.708, 23.999], [2.205, 9.467, 19.809], [1.632, 4.18, 20.235], [0.075, 2.456, 22.181], [6.123, 7.127, 15.063], [5.326, 5.96, 22.18], [4.997, 4.211, 23.994], [8.137, 2.464, 18.696], [3.85, 5.958, 23.564], [7.857, 2.456, 21.994], [4.529, 3.99, 17.461], [1.192, 0.708, 22.463], [5.613, 2.127, 17.656], [7.725, 6.202, 19.939], [9.498, 5.403, 19.366], [6.259, 2.476, 19.594], [0.078, 9.458, 22.182], [7.852, 5.96, 21.994], [1.234, 0.707, 20.407], [4.286, 3.239, 19.562], [1.433, 5.938, 18.08], [1.187, 7.707, 22.459], [0.954, 1.734, 16.431], [9.663, 3.626, 18.551], [4.848, 8.897, 17.095], [2.561, 0.713, 23.938], [5.129, 9.061, 15.131], [10.254, 7.702, 23.992], [2.58, 5.973, 19.797], [4.996, 7.708, 23.996], [3.407, 0.411, 19.143], [4.278, 5.726, 18.602], [7.815, 0.708, 23.956], [1.277, 5.058, 16.118], [3.851, 2.458, 23.567], [6.503, 0.734, 20.362], [2.6, 5.955, 21.976], [6.263, 7.622, 20.302], [1.188, 4.206, 22.46], [2.606, 9.469, 21.977], [0.629, 2.3, 18.424], [5.332, 9.461, 22.186], [2.456, 2.32, 19.636], [3.28, 4.853, 16.13], [2.557, 4.209, 23.933], [9.109, 2.454, 23.577], [0.072, 5.955, 22.177], [6.759, 4.352, 20.302], [7.812, 7.709, 23.95], [6.442, 4.209, 22.476], [10.254, 4.205, 23.995], [3.564, 7.936, 19.594], [2.604, 2.456, 21.976], [9.778, 0.901, 15.983], [2.558, 7.71, 23.928], [2.924, 2.573, 17.496], [5.24, 7.529, 18.591], [9.49, 7.239, 16.887], [9.106, 5.954, 23.576], [0.976, 6.315, 14.769], [7.811, 4.207, 23.95], [7.861, 9.466, 21.994], [10.399, 7.339, 18.611], [10.258, 0.705, 23.997], [1.257, 7.494, 20.349], [6.446, 0.709, 22.48], [0.803, 9.155, 18.392], [5.331, 2.458, 22.186], [6.441, 7.709, 22.477], [6.91, 6.46, 18.063], [5.096, 0.46, 15.269], [9.617, 4.346, 16.724], [0.037, 8.936, 15.228], [2.29, 2.411, 12.876], [4.009, 0.698, 17.118], [1.149, 3.257, 15.15], [7.921, 5.844, 16.299], [10.314, 5.844, 12.522], [8.988, 10.469, 19.821], [8.067, 4.396, 9.682], [8.492, 6.738, 14.269], [2.187, 0.313, 15.988], [3.462, 8.568, 14.01], [7.289, 1.814, 15.51], [8.896, 7.883, 19.74], [7.367, 1.681, 12.012], [4.723, 5.182, 14.098]]}, "structure_after_r2SCAN": {"cell_angstrom": [10.5, 10.5, 29.0], "elements": "O O O Si O Si O Si O O O Si Si O Si O Si O O Si O O O Si Si O O O Si Si O Si O Si O Si O Si O Si O O Si O Si O O O O Si O O O O O O O O O O Si O Si O Si O O O O O Si O Hf Hf O Hf O O O O O O Hf O Hf Hf O Hf O Hf O O O O O Hf Hf Hf O O Hf O Hf O O O O Hf Hf O O O Hf O O O Hf O O Hf O O O Hf O O O O O O Hf O Hf O O O Hf O O Hf O O Hf O O O Ba Ba Yb O Yb Ba Ba O O O O Ba O O Ba", "tags": "11101001101000111110100100000011100101010110010010110101001111001000111022211212212212111122111211121212112121212212112221222121211121221212122111111111111111111", "positions_angstrom": [[2.581, 5.832, 9.722], [4.353, 1.412, 11.578], [4.926, 10.512, 9.552], [3.048, 6.274, 8.233], [1.946, 7.449, 11.762], [3.704, 4.766, 5.767], [3.866, 1.414, 7.278], [3.77, 0.189, 10.628], [1.156, 9.809, 12.459], [5.513, 8.206, 5.153], [6.83, 5.747, 11.513], [8.765, 9.824, 6.086], [5.03, 0.634, 8.095], [2.208, 0.648, 5.329], [-0.231, 9.498, 11.525], [6.626, 9.388, 14.788], [5.6, 7.05, 8.744], [6.209, 8.061, 12.661], [8.29, 1.359, 9.623], [8.962, 6.721, 6.277], [2.293, 4.971, 12.319], [8.94, 5.704, 7.556], [10.147, 10.12, 5.241], [2.774, 6.096, 11.305], [7.987, 1.631, 8.072], [7.657, 6.452, 5.306], [0.04, 3.918, 8.714], [5.44, 9.821, 7.203], [5.764, 9.775, 5.596], [8.961, 4.293, 8.353], [3.651, 9.458, 11.654], [5.878, 7.096, 11.45], [0.357, 1.405, 8.869], [3.611, 1.467, 5.678], [2.461, 5.691, 5.164], [2.449, 8.794, 12.529], [8.666, 0.412, 7.275], [8.621, 1.586, 11.162], [1.766, 6.825, 7.411], [1.034, 10.435, 8.898], [6.324, 6.992, 7.35], [5.628, 5.487, 9.215], [5.655, 2.392, 11.971], [6.371, 1.542, 8.145], [6.106, 6.777, 5.745], [9.37, 0.33, 11.839], [8.414, 3.063, 7.423], [5.112, 5.533, 5.342], [2.456, 0.177, 9.677], [1.471, 6.856, 5.802], [6.168, 7.852, 10.031], [0.191, 9.481, 9.929], [4.819, 0.511, 5.001], [4.356, 6.524, 11.594], [8.879, 8.308, 6.682], [5.737, 3.421, 10.712], [3.632, 4.993, 7.388], [3.628, 3.132, 5.355], [9.554, 8.226, 12.109], [9.786, 2.761, 11.07], [6.726, 7.866, 14.196], [5.264, 4.492, 16.371], [1.202, 9.896, 5.748], [1.726, 8.403, 5.268], [6.558, 4.705, 10.264], [1.096, 9.805, 7.352], [4.09, 7.516, 8.431], [7.354, 10.024, 5.269], [5.286, 3.042, 13.371], [1.841, 2.821, 10.575], [0.482, 2.752, 9.814], [10.402, 6.494, 5.535], [2.683, 9.611, 23.512], [7.94, 9.606, 23.524], [3.829, 0.858, 23.946], [1.098, 9.626, 19.762], [0.395, 4.303, 20.104], [-1.097, 2.606, 22.128], [5.503, 7.229, 15.135], [4.155, 6.11, 22.127], [3.826, 4.361, 23.942], [7.282, 2.718, 18.83], [2.679, 6.108, 23.512], [6.685, 2.606, 21.942], [3.596, 4.142, 17.526], [0.02, 0.858, 22.41], [4.693, 2.256, 17.706], [6.641, 6.347, 19.911], [8.388, 5.611, 19.254], [5.318, 2.642, 19.607], [-1.094, 9.608, 22.129], [6.681, 6.11, 21.941], [0.139, 0.855, 20.364], [3.26, 3.322, 19.556], [0.394, 6.129, 18.054], [0.015, 7.857, 22.406], [0.092, 1.991, 16.305], [8.883, 3.8, 18.642], [4.045, 9.085, 17.137], [1.389, 0.863, 23.885], [4.559, 9.206, 15.221], [9.082, 7.852, 23.94], [1.479, 6.146, 19.77], [3.825, 7.858, 23.943], [2.29, 0.552, 19.056], [3.194, 5.847, 18.67], [6.644, 0.858, 23.903], [0.478, 5.237, 16.119], [2.68, 2.608, 23.514], [5.403, 0.877, 20.324], [1.428, 6.104, 21.923], [5.147, 7.745, 20.285], [0.017, 4.356, 22.407], [1.434, 9.619, 21.925], [-0.251, 2.389, 18.308], [4.16, 9.611, 22.133], [1.437, 2.424, 19.602], [2.468, 5.058, 16.15], [1.386, 4.359, 23.881], [7.937, 2.604, 23.524], [-1.1, 6.105, 22.124], [5.615, 4.544, 20.281], [6.64, 7.859, 23.898], [5.271, 4.359, 22.424], [9.082, 4.355, 23.942], [2.429, 8.088, 19.482], [1.433, 2.606, 21.924], [8.948, 1.123, 15.869], [1.386, 7.86, 23.875], [2.027, 2.758, 17.407], [4.165, 7.649, 18.601], [8.413, 7.511, 16.91], [7.935, 6.104, 23.523], [0.265, 6.588, 14.861], [6.639, 4.357, 23.898], [6.689, 9.616, 21.942], [9.306, 7.509, 18.62], [9.087, 0.855, 23.945], [0.149, 7.659, 20.32], [5.275, 0.859, 22.427], [-0.283, 9.304, 18.352], [4.16, 2.608, 22.134], [5.27, 7.859, 22.424], [5.823, 6.589, 18.052], [4.32, 0.598, 15.291], [8.836, 4.452, 16.78], [-0.725, 9.13, 15.293], [2.025, 2.417, 12.97], [3.111, 0.835, 17.096], [0.359, 3.512, 15.019], [7.056, 5.952, 16.398], [9.83, 5.871, 12.624], [7.899, 10.601, 19.825], [8.031, 4.416, 9.672], [7.866, 6.768, 14.361], [1.328, 0.566, 15.864], [3.063, 8.564, 14.005], [6.51, 2.06, 15.643], [7.797, 8.037, 19.736], [7.23, 1.821, 12.009], [4.102, 5.297, 14.203]]}, "run_times": ["melt and quench of 2 cells with the learned potential PET-MAD, 64 runs (161 atoms): 2,278 to 5,481 s each on 4 vCPUs (AMD EPYC, Intel Xeon).", "r²SCAN relaxation in VASP, 127 runs (161 atoms): 1,347 to 9,140 s each on 16 vCPUs (AMD EPYC, Intel Xeon).", "HSE06 single point in VASP, 4 runs (161 atoms): 1,898 to 2,344 s each on 16 vCPUs (AMD EPYC)."]}